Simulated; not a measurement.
{"formula": "Ca2LaYSe4", "space_group": "P2/m", "property": "electric field gradients and quadrupole couplings", "method": {"name": "r²SCAN+rVV10", "program": "dft", "known_error": "In our tests on 74 crystals, 83 quadrupole couplings of various elements lay typically 10% from the measured ones, and within 25% four times in five, though small ones can be far off."}, "notes": ["The gradients are for atoms at rest. Vzz is the tensor's principal value of largest size. A coupling is the size of eQVzz/h, for the isotope's tabulated quadrupole moment Q (Stone, IAEA, INDC(NDS)-0833, 2021). A site's number counts its element's sites in the structure's order."], "structure": {"cell": {"a": 7.2, "b": 4.146, "c": 7.287, "beta": 109.16}, "sites": [["Ca", "1a", 0, 0, 0], ["Ca", "1e", 0.5, 0.5, 0], ["La", "1f", 0, 0.5, 0.5], ["Y", "1g", 0.5, 0, 0.5], ["Se", "2m", 0.262, 0, 0.7579], ["Se", "2n", 0.2584, 0.5, 0.2491]], "relaxed_in": "r²SCAN+rVV10", "starting_structure": "a calculated one from the Alexandria database"}, "values": {"sites": {"Ca1": {"Vzz_1e21_V_per_m2": 0.13, "asymmetry": 0.79, "isotope": "43Ca", "quadrupole_coupling_size_MHz": 0.129, "highest_NQR_line_MHz": 0.026}, "Ca2": {"Vzz_1e21_V_per_m2": 0.21, "asymmetry": 0.75, "isotope": "43Ca", "quadrupole_coupling_size_MHz": 0.205, "highest_NQR_line_MHz": 0.041}, "La": {"Vzz_1e21_V_per_m2": -0.97, "asymmetry": 0.46, "Vzz_axis": "at 44° to its shortest bond (to Se)", "isotope": "139La", "quadrupole_coupling_size_MHz": 4.82, "highest_NQR_line_MHz": 1.01}, "Y": {"Vzz_1e21_V_per_m2": -0.73, "asymmetry": 0.07}, "Se1": {"Vzz_1e21_V_per_m2": 4.24, "asymmetry": 0.07}, "Se2": {"Vzz_1e21_V_per_m2": -4.14, "asymmetry": 0.15}}}, "ground_state": {"method": "r²SCAN+rVV10", "program": "dft", "energy_above_hull_meV_per_atom": 46, "magnetic_order": "none"}, "notes_on_the_results": {"notes": ["At Ca1, Ca2, Y, Se1 and Se2, a coarser mesh of k-points may change the gradient by up to a quarter, or by 0.04 × 10²¹ V/m² where it is small."]}, "run_times": {"this_property": ["r²SCAN+rVV10 single point with electric field gradients, 2 runs (8 atoms): 22 s (972 k-points) and 35 s (1,936 k-points) on 16 vCPUs (AMD EPYC)."]}}